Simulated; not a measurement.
{"formula": "Zr3Al", "space_group": "Pm-3m", "property": "the elastic constants, and the bulk, shear and Young's moduli", "method": {"name": "small strains, starting from the crystal as relaxed in optB86b-vdW", "program": "VASP 6.6.1", "run_in": "optB86b-vdW", "as_run": ["VASP strained the relaxed crystal, in optB86b-vdW."], "in_general": "The cell is strained slightly along each independent direction, its atoms are relaxed, and the elastic constants are read from the stresses, in the ground state's own method and magnetic order. The moduli are Hill's means for a dense polycrystal at 0 K. They say how a perfect crystal gives at first, and nothing of when it yields or breaks. Our DFT code, VASP or ABINIT gives the forces and stresses, and our own scripts fit the constants to them. Outside our DFT code they also relax the atoms, and they correct VASP's stress for its cutoff."}, "notes": ["VASP strained the relaxed crystal, in optB86b-vdW."], "structure": {"cell": {"a": 4.352}, "sites": [["Zr", "3c", 0, 0.5, 0.5], ["Al", "1a", 0, 0, 0]], "relaxed_in": "optB86b-vdW", "starting_structure": "a calculated one from the Materials Project"}, "values": {"bulk_modulus_in_GPa": 104, "shear_modulus_in_GPa": 57, "Young's_modulus_in_GPa": 145}, "notes_on_the_results": {"notes": ["Elastic constants in GPa (atoms relaxed under strains of about 2%): C₁₁ = 153, C₁₂ = 79.8, C₄₄ = 77.1.", "A polycrystal, by Hill's mean: bulk modulus 104 GPa, shear modulus 57.3 GPa, Young's modulus 145 GPa, Poisson's ratio 0.27."]}, "run_times": {"this_calculation": ["The learned potential PET-OMat, finite-difference Hessian to precondition DFT's relaxation, 2 runs (4 atoms): 1 s each on 4 vCPUs (AMD EPYC).", "VASP, optB86b-vdW relaxation in a fixed cell for the elastic constants, 2 runs (4 atoms, 17×17×17 k-mesh, 1 step): 3.2 to 3.4 min each on 16 vCPUs.", "Together these used 1.8 vCPU-hours."]}}